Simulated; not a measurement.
{"property": "how strain changes a hop's barrier", "host": "rock-salt MgO", "formula": "MgO", "defect": "an interstitial F", "symbol": "F_i", "method": "Plane-wave PAW DFT, in a supercell of 160 sites with one k-point away from Γ, Gaussian smearing of 0.01 eV and no symmetry, at 0 K and without vibrations, dispersion or spin–orbit coupling. The starts are the lowest form and the highest saddle of the lowest path for long-range travel that a search with elastic bands had found in r²SCAN, without strain and with an older build. r²SCAN relaxed the atoms to 0.005 eV/Å without strain, and to 0.01 at each strain of the series. The saddle, to twice those forces, came from a minimum-mode search that tested its curvature and order once but not its ends, and was mostly followed by relaxations across that mode and our own Newton steps along it. HSE06, PBEsol and DD-r²SCAN each moved the atoms again, without strain. Each method has its own lattice and elastic constants, and its cutoff's middle is 570 eV in r²SCAN, 510 eV in HSE06, 510 eV in PBEsol and 570 eV in DD-r²SCAN. DD-r²SCAN is a dielectric-dependent global hybrid on r²SCAN, whose 33.3% of exact exchange is the inverse of r²SCAN's optical permittivity. Each relaxed cell was searched for lower electronic states. A strained one starts from the unstrained structure and magnetic order, so another form may come lower under strain. Dipoles come from the stress less the perfect supercell's, averaged over the defect's own symmetry. Charged formation energies have Kumagai and Oba's correction, with r²SCAN's static permittivity and its slope in the strain. Their dipoles take the band edge's own slope, in place of the program's estimated offset. A barrier is a plain difference of energies.", "known_error": "This kind missed its check against measurements. The main methods missed five measured migration volumes, all small, by 93% of their mean size on average. Only one was in a host with a gap, germanium, where r²SCAN has the right sign but over twice the size. No saddle's anisotropy was checked. A migration volume can depend on the supercell's size, mostly in oxides and Ge. In r²SCAN a larger supercell changed 13 of 77 migration volumes by over 10% and 0.5 Å³, with a median of 19% among those. Ten of them were among the 32 in oxides, and two among the five in Ge.", "definitions": "Strain and stress are positive in tension. The conventional cell's a lies along x and its b in the plane of x and y, and tensors are listed as xx, yy, zz, yz, xz and xy. The elastic dipole is minus the formation energy's slope in the strain, with the atoms' chemical potentials fixed. The relaxation volume is that energy's slope in the pressure, where 1 Å³ is 6.24 meV/GPa. It's the crystal's change of volume at a fixed number of sites. An atom's listed neighbours are only its nearest, and may leave out bonds that are over about a tenth longer. A charged defect's values depend on where its electrons go, and have the Fermi level tied to the valence band's top unless they name the conduction band. Where a strain splits either edge, dipoles and slopes take its mean. The barrier is the saddle's energy over the lowest form's, which needn't lie beside it, and leaves out the defect's formation. The migration dipole is the saddle's less the mean over the lowest form's orientations, and a positive migration volume means that pressure raises the barrier. Under biaxial strain the crystal is a film on the named plane with a free face, and under uniaxial stress a bar along the named direction with free sides, both by linear elasticity. Slopes are for the printed orientation under each equivalent plane or direction. The series takes at each sign the one that lowers the energy most, as if the defect could turn, and does so for the form and the saddle separately, so it gives the easiest copy of this hop, which needn't be enough for long-range travel. The barrier's slopes hold only while a strain splits the lowest form's orientations by less than kT.", "notes": ["In its lowest form the added F has taken a site of O, and the lattice nearby has made room for the O that it ousted.", "This charge needn't be the stable one at a given Fermi level.", "The series changes the barrier by more than the margin at which the search met another saddle on this path. No such rival was strained, so at the larger strains this needn't be the barrier to travel.", "PBEsol has no value for the saddle, since its spin was shared out differently.", "In r²SCAN the search for lower electronic states lowered the saddle by 0.14 eV, and the values are for that lower state."], "host_crystal": {"space_group": "Fm-3m", "a_b_c_Å": {"r²SCAN": [4.204, 4.204, 4.204], "HSE06": [4.202, 4.202, 4.202], "PBEsol": [4.215, 4.215, 4.215], "DD-r²SCAN": [4.166, 4.166, 4.166]}, "volume_per_atom_Å3": {"r²SCAN": 9.29, "HSE06": 9.27, "PBEsol": 9.36, "DD-r²SCAN": 9.04}, "bulk_modulus_GPa": {"r²SCAN": 167, "HSE06": 167, "PBEsol": 157, "DD-r²SCAN": 181}, "elastic_constants_in_r²SCAN_GPa": {"C11": 310, "C12": 95, "C44": 157}, "band_gap_eV": {"r²SCAN": 5.69, "HSE06": 6.55, "PBEsol": 4.62, "DD-r²SCAN": 8.94}, "gap_under_pressure_meV_per_GPa": {"r²SCAN": 61.2, "HSE06": 64.5, "PBEsol": 61.0, "DD-r²SCAN": 64.7}}, "lowest_form": {"charge": 1, "net_spin_μB": 0, "structure_in_r²SCAN": {"point_group_within_0.1_Å": "m", "in_words": "One F has 4 Mg at 2.10 to 2.21 Å, 2 Mg at 2.36 Å and 1 O at 2.47 Å, and lies 0.18 Å from a site of O, which in the perfect crystal has 6 neighbours at a mean 2.10 Å. One O has 1 O at 1.43 Å and 3 Mg at 1.91 to 1.96 Å, and lies 0.80 Å from a site of O, which in the perfect crystal has 6 neighbours at a mean 2.10 Å. One O has 1 O at 1.43 Å and 3 Mg at 1.94 Å, and lies 0.63 Å from a site of O, which in the perfect crystal has 6 neighbours at a mean 2.10 Å.", "nearest_atoms_Å": ["F 0.00 -1.44 1.44", "O 0.37 0.29 -0.29", "O -0.37 1.15 -1.15", "Mg 0.01 0.92 1.48", "Mg 0.01 -1.48 -0.92", "Mg -0.02 0.81 -3.04", "Mg -2.24 0.81 -0.81", "Mg -0.03 3.04 -0.81", "Mg 2.21 0.77 -0.76", "Mg 0.00 -1.34 3.53", "Mg 0.00 -3.54 1.34", "Mg -2.19 -1.31 1.31", "Mg 2.21 -1.32 1.32"]}, "Bader_charges_and_volumes_in_r²SCAN": "F -0.96 e and 12.1 Å³; O -0.90 e and 9.9 Å³; O -0.91 e and 10.0 Å³; the perfect host's Mg +1.74 e and 4.4 Å³; the perfect host's O -1.74 e and 14.1 Å³", "elastic_dipole_eV": {"r²SCAN": [15.2, 16.3, 16.3, -1.8, 3.6, -3.6], "HSE06": [15.1, 16.1, 16.1, -1.8, 3.6, -3.6], "PBEsol": [14.6, 15.5, 15.5, -1.6, 3.3, -3.3], "DD-r²SCAN": [15.4, 16.7, 16.7, -1.9, 3.9, -3.9]}, "relaxation_volume_Å3": {"r²SCAN": 15.3, "HSE06": 15.1, "PBEsol": 15.5, "DD-r²SCAN": 14.4}, "relaxation_volume_with_the_Fermi_level_at_the_conduction_band_Å3": {"r²SCAN": 25.1, "HSE06": 25.5, "PBEsol": 25.3, "DD-r²SCAN": 24.8}}, "saddle": {"charge": 1, "net_spin_μB": 0, "structure_in_r²SCAN": {"point_group_within_0.1_Å": "mmm", "in_words": "One F lies between the sites, with 2 Mg at 1.83 Å and 2 O at 1.93 Å. The host's other largest moves are O by 0.44 Å, O by 0.44 Å, Mg by 0.34 Å and Mg by 0.34 Å. The largest moments, in μB, are 0.56 on O and -0.56 on O.", "nearest_atoms_Å": ["F 0.00 0.00 0.00", "Mg -1.29 0.00 1.29", "Mg 1.29 0.00 -1.29", "O -1.36 0.00 -1.36", "O 1.36 0.00 1.36"]}, "Bader_charges_and_volumes_in_r²SCAN": "F -0.60 e and 8.4 Å³", "elastic_dipole_eV": {"r²SCAN": [20.4, 8.6, 20.4, 0.0, -4.1, 0.0], "HSE06": [20.5, 9.1, 20.5, 0.0, -3.8, 0.0], "DD-r²SCAN": [22.3, 9.4, 22.3, 0.0, -3.5, 0.0]}, "relaxation_volume_Å3": {"r²SCAN": 15.8, "HSE06": 16.0, "DD-r²SCAN": 15.9}, "relaxation_volume_with_the_Fermi_level_at_the_conduction_band_Å3": {"r²SCAN": 25.6, "HSE06": 26.4, "DD-r²SCAN": 26.3}}, "hop": {"largest_moves_between_its_ends": "F by (1.9, 0.0, 1.9) Å, O by (1.6, -0.4, 1.6) Å and O by (1.6, 0.4, 1.6) Å", "barrier_eV": {"r²SCAN": 2.26, "HSE06": 2.72, "DD-r²SCAN": 2.57}, "migration_dipole_eV": {"r²SCAN": [4.5, -7.3, 4.5, 0.0, -4.1, 0.0], "HSE06": [4.8, -6.7, 4.8, 0.0, -3.8, 0.0], "DD-r²SCAN": [6.0, -6.9, 6.0, 0.0, -3.5, 0.0]}, "migration_volume_Å3": {"r²SCAN": 0.5, "HSE06": 0.9, "DD-r²SCAN": 1.5}, "slopes_of_the_barrier": {"meV_per_%_of_biaxial_strain": {"(0 0 1), (1 0 0)": {"r²SCAN": 56, "HSE06": 50, "DD-r²SCAN": 45}, "(0 1 0)": {"r²SCAN": -134, "HSE06": -138, "DD-r²SCAN": -162}}, "meV_per_%_of_strain_under_uniaxial_stress": {"[1 1 0], [1 -1 0], [0 1 1], [0 1 -1]": {"r²SCAN": 26, "HSE06": 24, "DD-r²SCAN": 21}, "[1 0 -1]": {"r²SCAN": -106, "HSE06": -106, "DD-r²SCAN": -113}, "[1 0 1]": {"r²SCAN": -21, "HSE06": -26, "DD-r²SCAN": -39}}}, "classical_rates_with_an_assumed_prefactor_of_1e13_per_s": {"at_400_°C": {"log10_of_hops_per_s": {"r²SCAN": -3.9, "HSE06": -7.4, "DD-r²SCAN": -6.2}, "factor_at_1_GPa_of_pressure": {"r²SCAN": 0.94, "HSE06": 0.91, "DD-r²SCAN": 0.85}, "range_of_the_methods_in_decades": 3.5}}}, "agreement_of_the_methods": "Each of the defect's volumes and slopes has 3 to 4 methods. Of the 10 that aren't close to zero, they agree on every sign, and their range is a median 12% of the largest size.", "series_in_r²SCAN": {"hydrostatic_pressure": {"volume_change_%": [-1.5, 0.0, 1.5], "pressure_GPa": [2.58, 0.0, -2.42], "lowest_form": {"mean_distance_from_F_to_its_4_nearest_Mg_Å": [2.138, 2.15, 2.162]}, "saddle": {"mean_distance_from_F_to_its_2_nearest_Mg_Å": [1.818, 1.826, 1.834]}, "barrier_eV": [2.268, 2.26, 2.251]}, "biaxial_strain_on_(0 0 1)_unless_another_is_named": {"strain_%": [-2.0, -1.0, 0.0, 1.0, 2.0], "stress_GPa": [-7.88, -3.7, 0.0, 3.26, 6.12], "volume_change_per_unit_strain": 1.39, "lowest_form": {"plane": ["(0 0 1)", "(0 0 1)", null, "(1 0 0)", "(1 0 0)"], "mean_distance_from_F_to_its_4_nearest_Mg_Å": [2.114, 2.132, 2.15, 2.149, 2.149]}, "saddle": {"plane": ["(0 0 1)", "(0 0 1)", null, "(0 1 0)", "(0 1 0)"], "mean_distance_from_F_to_its_2_nearest_Mg_Å": [1.822, 1.823, 1.826, 1.842, 1.858]}, "barrier_eV": [2.143, 2.206, 2.26, 2.148, 2.056]}, "uniaxial_stress_along_[1 1 0]_unless_another_is_named": {"strain_%": [-1.0, 0.0, 1.0], "stress_GPa": [-3.4, 0.0, 3.19], "volume_change_per_unit_strain": 0.66, "lowest_form": {"direction": ["[1 1 0]", null, "[1 -1 0]"], "mean_distance_from_F_to_its_4_nearest_Mg_Å": [2.141, 2.15, 2.158]}, "saddle": {"direction": ["[1 1 0]", null, "[1 0 -1]"], "mean_distance_from_F_to_its_2_nearest_Mg_Å": [1.824, 1.826, 1.838]}, "barrier_eV": [2.275, 2.26, 2.192]}}, "run_times": ["r²SCAN relaxation and search for lower states of the perfect supercell, in the DFT code (160 atoms): 104 s on 8 vCPUs (AMD EPYC).", "r²SCAN relaxation and search for lower states, in the DFT code (161 atoms): 168 s on 8 vCPUs (Intel Xeon).", "r²SCAN relaxations and searches for lower states under strain of the perfect supercell, in the DFT code, 7 runs (160 atoms): 143 to 324 s each on 8 vCPUs (AMD EPYC).", "r²SCAN relaxations and searches for lower states under strain, in the DFT code (161 atoms): 669 s on 8 vCPUs (AMD EPYC).", "r²SCAN saddle search and search for lower states, in the DFT code (161 atoms): 614 s on 8 vCPUs (AMD EPYC).", "r²SCAN saddle searches and searches for lower states under strain, in the DFT code (161 atoms): 1,119 s on 8 vCPUs (AMD EPYC).", "HSE06 relaxation and search for lower states of the perfect supercell, in the DFT code (160 atoms): 27 s on one H100.", "HSE06 relaxation and search for lower states, in the DFT code (161 atoms): 23 s on one H200.", "HSE06 saddle search and search for lower states, in the DFT code (161 atoms): 27 s on one H200.", "PBEsol relaxation and search for lower states of the perfect supercell, in the DFT code (160 atoms): 60 s on 8 vCPUs (AMD EPYC).", "PBEsol relaxation and search for lower states, in the DFT code (161 atoms): 78 s on 8 vCPUs (AMD EPYC).", "PBEsol saddle search and search for lower states, in the DFT code (161 atoms): 214 s on 8 vCPUs (AMD EPYC).", "DD-r²SCAN relaxation and search for lower states of the perfect supercell, in the DFT code (160 atoms): 33 s on one H200.", "DD-r²SCAN relaxation and search for lower states, in the DFT code (161 atoms): 33 s on one H200.", "DD-r²SCAN saddle search and search for lower states, in the DFT code (161 atoms): 45 s on one H200."]}